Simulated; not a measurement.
{"formula": "AgNiRuF6", "space_group": "P-31c", "property": "relaxed structure and formation energy", "method": {"name": "r²SCAN+U (U = 2.4 eV on Ni)", "program": "dft", "known_error": "On oxides and halides with a U in our tests, it missed measured formation enthalpies by 0.03 eV per atom and volumes by 1% on average. Its competing phases and elements may have used any of our builds. Put on one zero, their energies agreed within 0.13 meV per atom in nine of ten, but about one magnetic run in fifty ended in another state."}, "notes": ["A learned potential took the relaxation's first steps, and DFT finished it. No distortion of lower symmetry was looked for, except any that an order of spins or orbitals brings, so the crystal may be unstable against one.", "The hull is built from a list of measured and predicted phases of these elements, in the same method. Most of those were relaxed by a learned potential and then loosely by DFT, which in a few left the potential's cell as it was.", "The energies of the metals with a U, and of O₂, F₂ and Cl₂, each have a shift that is fitted to measured formation enthalpies.", "In our tests on fluorides of Cr and Co, the method favoured the metal's higher valence by about 0.2 eV per metal atom, which bears on the energy above the hull.", "The formation energy is relative to fcc Ag, Ni's fitted energy, hcp Ru and F₂'s fitted energy.", "Our list of phases has no other structure of this formula, so none was compared.", "The calculation leaves out spin–orbit coupling, which is strong on Ru, and can change or remove the moments, and with them the order and any gap.", "r²SCAN+U can choose the wrong magnetic order, or give one to a crystal that really has none."], "caution": "Some of these results are doubtful; see the notes after them.", "values": {"formation_energy_eV_per_atom": -1.832, "energy_above_hull_meV_per_atom": 56, "band_gap_eV": 0.8, "gap_is_direct": true, "least_direct_gap_eV": 0.8, "density_g_per_cm3": 4.99, "volume_Å3_per_atom": 14.11, "magnetic_order": "ferromagnetic", "kind_of_order_is_decided_in_this_method": false, "net_moment_μB_per_formula_unit": 3.0, "dimensions_of_bonding": 3, "is_polar": false, "nearest_neighbours_Å": {"Ru–F": 2.01, "Ni–F": 2.02, "Ag–F": 2.44}, "neighbours": {"Ag": "6 F at 2.44 Å [AgF₆ octahedron, angles 84 to 96°]", "Ni": "6 F at 2.02 Å [NiF₆ octahedron, angles 81 to 95°]", "Ru": "6 F at 2.01 Å [RuF₆ octahedron, angles 81 to 95°]", "F": "1 Ru at 2.01 Å, 1 Ni at 2.02 Å (Ru–F–Ni 99°) and 1 Ag at 2.44 Å"}, "shortest_distances_of_other_pairs_Å": {"Ni–Ru": 3.07}, "lowest_mixture_of_other_formulas": [{"formula": "Ag2RuF6", "space_group": "P4_2/mnm", "share_of_atoms": 0.5, "formation_energy_eV_per_atom": -1.683, "structure_is_from": "OQMD"}, {"formula": "NiF2", "space_group": "P4_2/mnm", "share_of_atoms": 0.25, "formation_energy_eV_per_atom": -2.309, "structure_is_from": "the Materials Project"}, {"formula": "NiRuF6", "space_group": "R-3", "share_of_atoms": 0.222, "formation_energy_eV_per_atom": -2.116, "structure_is_from": "Alexandria"}, {"formula": "Ru", "share_of_atoms": 0.028}], "energy_above_that_mixture_meV_per_atom": 56}, "structure": {"cell": {"a": 5.315, "c": 10.381}, "sites": [["Ag", "2b", 0, 0, 0], ["Ni", "2c", "1/3", "2/3", 0.25], ["Ru", "2d", "2/3", "1/3", 0.25], ["F", "12i", 0.0012, 0.3558, 0.6485]], "relaxed_in": "r²SCAN+U (U = 2.4 eV on Ni)", "before_relaxation": {"source": "a calculated one from the Alexandria database", "space_group": "P-31c", "cell": {"a": 5.397, "c": 10.42}, "sites": [["Ag", "2b", 0, 0, 0], ["Ni", "2c", "1/3", "2/3", 0.25], ["Ru", "2d", "2/3", "1/3", 0.25], ["F", "12i", 0.0015, 0.3613, 0.6466]]}}, "notes_on_the_results": {"notes": ["Another state ties with parallel spins, which are shown by convention.", "The lowest orders that were compared lie within 1 meV per magnetic atom of each other, so in this method the crystal would order only below about 10 K, if at all, unless other pairs of spins couple more strongly.", "Through its 6 F, Ag shares corners with 6 Ni and 6 Ru. Through its 6 F, Ni shares edges with 3 Ru, and corners with 6 Ag. Through its 6 F, Ru shares edges with 3 Ni, and corners with 6 Ag.", "The magnetic order is undecided, since the lowest states are too close to rank with confidence.", "The gap depends on the order: in r²SCAN+U and on the same k-points, another state, with opposed spins and no net moment, has a gap that is 0.06 eV wider.", "Occupations of the d shells' natural orbitals, out of 1 for each spin, with U = 2.4 eV on Ni: Ni, majority 1.00 × 5 and minority 1.00 × 3, 0.10 × 2.", "The band gap is direct, at Γ. Both edges of the gap belong to the minority spin.", "The crystal has moments on Ru, which has no U, and in our tests on such compounds the gap in r²SCAN+U was typically a third of HSE06's."]}, "run_times": {"relaxation_and_ground_state": ["The learned potential PET-OMat, first guess at the structure, which DFT may not use (18 atoms): 10 s on 4 vCPUs (AMD EPYC).", "r²SCAN+U single point, 6 runs (18 atoms): from 11 s (75 k-points, light settings) to 25 s (75 k-points, spin-polarised, light settings) on 4 vCPUs (AMD EPYC), summing to 2.0 min.", "r²SCAN+U single point, 11 runs (spin-polarised): from 13 s (18 atoms, 196 k-points) to 54 s (36 atoms, 48 k-points, light settings) on 16 vCPUs (AMD EPYC), summing to 5.7 min.", "r²SCAN+U relaxation (18 atoms, 75 k-points, spin-polarised, 5 steps): 15 s on 16 vCPUs (AMD EPYC).", "r²SCAN+U single point, 4 runs (18 atoms, 75 k-points, spin-polarised, light settings): 25 to 52 s each on 4 vCPUs (AMD EPYC), summing to 2.9 min.", "r²SCAN+U single point (36 atoms, 48 k-points, spin-polarised, light settings): 21 s on 16 vCPUs (AMD EPYC).", "r²SCAN+U single point with band energies, 2 runs (18 atoms, 196 k-points, spin-polarised): 14 s (bands at 3 k-points) and 23 s (bands at 73 k-points) on 16 vCPUs (AMD EPYC).", "Together these used 2.2 vCPU-hours."]}}